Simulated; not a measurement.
{"formula": "VMo2Te4Se2", "space_group": "P3m1", "property": "magnetic moments under pressure", "method": {"name": "r²SCAN+rVV10, from cells of slightly less and more volume with the shape and atoms relaxed, at 0 K", "program": "dft", "known_error": "In our tests of r²SCAN on three strongly magnetic metals, the net moment's fall with pressure was within 12% of the measured one in two of them, but three times too small in YFe₂, and in 29 crystals whose d ln m/d ln V was 1 or more, another meta-GGA found no magnetic order in half, and typically differed by a factor of two in the rest."}, "notes": ["Its molecules, chains or layers are only weakly bound to one another, so the modulus, and any slope per GPa, is rough.", "The values leave out spin–orbit coupling.", "The remaining notes are on the crystal's structure and ground state.", "r²SCAN+rVV10 can give a metal moments that are too large, or that the real one lacks, and can choose the wrong order."], "caution": "Some of these results are doubtful; see the notes after them.", "values": {"log_moment_slope_with_log_volume": 0.03, "hydrostatic_bulk_modulus_GPa": 30.2}, "structure": {"cell": {"a": 3.48, "c": 21.181}, "sites": [["V", "1a", 0, 0, 0], ["Mo", "1a", 0, 0, 0.347], ["Mo", "1b", "1/3", "2/3", 0.6845], ["Te", "1a", 0, 0, 0.5986], ["Te", "1a", 0, 0, 0.7704], ["Te", "1b", "1/3", "2/3", 0.2611], ["Te", "1b", "1/3", "2/3", 0.4329], ["Se", "1b", "1/3", "2/3", 0.073], ["Se", "1b", "1/3", "2/3", 0.9269]], "relaxed_in": "r²SCAN+rVV10", "starting_structure": "a calculated one from the Alexandria database"}, "ground_state": {"method": "r²SCAN+rVV10", "program": "dft", "energy_above_hull_meV_per_atom": 74, "magnetic_order": "ferromagnetic", "kind_of_order_is_decided_in_this_method": false}, "notes_on_the_results": {"notes": ["With 2% less and more volume (steps of 0.02 in ln V), and the shape and atoms relaxed, in the same magnetic order, the pressure changes by +0.68 and −0.53 GPa, which is a bulk modulus of 30.2 GPa. Each 1% of volume changes a by 0.13% and c by 0.74%.", "The integral of the spin density's size, which is 0.20 μB per atom, changes by +0.01% when squeezed and by +0.13% when stretched, so d ln m/d ln V is 0.03. The net moment changes by −0.005 and +0.005 μB per formula unit.", "Its elastic constants didn't settle whether the structure is mechanically stable, and these results are for it with its symmetry kept.", "The remaining notes are on the crystal's structure and ground state.", "The magnetic order is undecided, since the lowest states are too close to rank with confidence.", "The ground state's bands, in r²SCAN+rVV10, touch or overlap only slightly, and that functional can close a real gap."]}, "run_times": {"this_property": ["r²SCAN+rVV10 relaxation in a fixed cell, 5 runs (9 atoms, 450 k-points, spin-polarised): from 25 s (1 step) to 53 s (4 steps) on 16 vCPUs (AMD EPYC), summing to 3.6 min."]}}